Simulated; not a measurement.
{"formula": "Y3SbO7", "space_group": "Cmcm", "property": "vacancy", "of": {"defect": "O vacancy", "site": ["O", "16h", 0.1959, 0.3755, 0.5299], "charge": 0}, "method": {"name": "r²SCAN supercell, relaxed in a fixed cell", "program": "dft", "known_error": "In 25 pure metals the vacancy's energy was 0.3 eV from the measured one on average and up to 1.1 eV off, and O's in twelve oxides 0.8 eV and up to 1.9; no alloy or metallic compound was checked, and of magnetic compounds only two oxides, whose O vacancies were 0.3 and 0.9 eV too high."}, "notes": ["It is in a supercell of 88 atoms that repeats every 10.5 Å.", "In the compound the chemical potential of O is at most its element's, and wherever it is lower, the vacancy costs less by as much.", "Only the neutral defect was calculated, though in a crystal with a gap a charged one may cost less.", "An element's sites are numbered in the order in which the structure lists them.", "The values leave out spin–orbit coupling.", "The remaining notes are on the crystal's structure and ground state.", "The gap in r²SCAN is typically 20 to 30% too narrow, by our tests."], "caution": "The crystal's structure or ground state is in some doubt; see the notes after the results.", "values": {"formation_energy_with_its_atom_put_in_its_element_eV": 4.0, "the_same_with_no_atom_moved_eV": 5.33, "element_as": "O₂ molecules", "change_of_net_moment_muB": 0.0}, "structure": {"cell": {"a": 7.422, "b": 10.495, "c": 7.462}, "sites": [["Y", "4a", 0, 0, 0], ["Y", "8g", 0.2343, 0.2656, 0.25], ["Sb", "4b", 0, 0.5, 0], ["O", "4c", 0, 0.1376, 0.25], ["O", "4c", 0, 0.4322, 0.25], ["O", "4c", 0, 0.8703, 0.25], ["O", "16h", 0.1959, 0.3755, 0.5299]], "relaxed_in": "r²SCAN", "starting_structure": "a calculated one from the Materials Project"}, "ground_state": {"method": "r²SCAN", "program": "dft", "energy_above_hull_meV_per_atom": 0, "magnetic_order": "none"}, "notes_on_the_results": {"notes": ["Of the sites that DFT relaxed, the cheapest is O4.", "Relaxing moves the nearest atoms: 1 Sb by 0.22 Å inwards; 1 Y by 0.08 Å outwards.", "The crystal's gap in r²SCAN is 3.84 eV, and the vacancy leaves 2.0 electrons in it, about 0.9 eV above the valence band.", "A learned potential (PET-OMat) gave DFT its first guesses, and found no other low minimum by pushing the atoms around this vacancy. From the undistorted crystal, DFT reached the same energy. Also relaxed: O2, 0.26 eV higher (its largest move is Sb's 0.23 Å, its shortest new contact is Sb–Sb at 3.27 Å and its highest filled level lies about 0.5 eV above the valence band); O1, 2.87 eV higher (its largest move is Y's 0.13 Å and its highest filled level lies about 3.4 eV above the valence band). A further site was relaxed only with that potential, which puts O3 higher, though it can misrank them.", "The remaining notes are on the crystal's structure and ground state.", "Learned potentials relaxed some other structures of this formula and put them higher, and DFT didn't calculate them, so one may still be lower."]}, "run_times": {"this_property": ["The learned potential PET-OMat, relaxations of a supercell with a vacancy (87 atoms, 4 defect positions): 74 s on 16 vCPUs (Intel Xeon).", "r²SCAN relaxation in a fixed cell, 5 runs (9 k-points): from 45 s (88 atoms, 6 steps) to 57 s (87 atoms, 8 steps) on 16 vCPUs (AMD EPYC), summing to 4.2 min.", "r²SCAN single point, 12 runs (87 atoms): from 14 s (9 k-points) to 70 s (9 k-points, spin-polarised) on 16 vCPUs (AMD EPYC), summing to 8.2 min.", "r²SCAN single point, 2 runs (22 atoms): 10 s (36 k-points) and 13 s (64 k-points) on 4 vCPUs (AMD EPYC).", "Together these used 3.6 vCPU-hours.", "Its runs, timed or not, include those on the perfect crystal, but not any shared ones behind its element's energy."]}}